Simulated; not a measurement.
{"molecule": "NbO2", "what": "How niobium dioxide ionises, takes up an electron and breaks into ions, in the gas", "formula": "NbO2", "about": "Each species is calculated as one molecule in vacuum, in its lowest form found. Molecules are chosen to fill series, and some have never been made.", "series": ["The ions of MO2, in the gas", "Ions by the loss of O from MO2, in the gas"], "method": {"program": "PySCF 2.15.1, with density fitting. Our own code converges most of its orbitals, by direct minimisation, moves the atoms, and does some of its sums in a faster order.", "structures": "Relaxed in ωB97X-D3(BJ) and def2-TZVP (def2-SVP on C and H past 12 atoms), with core potentials beyond Kr, and with diffuse s and p functions for an anion. Differences of its forces gave the harmonic vibrations. Hirshfeld's charges and spins rest on spherical, spin-restricted Hartree–Fock atoms in their ground configurations, with fractional fillings.", "search": "A neutral's shapes, conformers and spins were searched with the learned potential OrbMol-v2, and then with DFT. Each ion was relaxed in its likely spins, first in def2-SVP, from the neutral's structure, from forms that the potential proposed and, with up to 8 atoms, from stretched and bent ones. It's the lowest form that any start reached, even if its bonds changed. Other isomers weren't searched for, and may lie lower.", "energies": "Differences of single points on those structures, with all electrons and scalar relativity (X2C), in x2c-TZVPPall with diffuse s, p and d functions (on H, x2c-TZVPall with a diffuse s). Each electronic state is the lowest found in ωB97X-D3(BJ), and the other methods start from it. Open shells are unrestricted, and so is a singlet where that was found to lower it. The main method is ωB97M-V, whose VV10 term is added after convergence, and B2GP-PLYP is a double hybrid. Each species has the spin that is lowest in ωB97M-V, unless all three other functionals put another lower. PBE0, and r²SCAN more so, tend to spread a hole or an extra electron too widely, which makes such ions too stable. An anion counts only if it holds its electron, in ωB97M-V and at its own structure, since the energy of one that doesn't depends on the basis.", "CCSD(T)": "On BHandHLYP's determinant of the same state, in x2c-QZVPPall with diffuse s to f functions (on H, x2c-TZVPPall with diffuse s and p). The empty orbitals are cut to the natural ones with fillings over about 10⁻⁴, and MP2 adds the rest. The valence is correlated, with the outer core of groups 1 to 12 and the filled d shell of groups 13 and 14. It isn't extrapolated to a complete basis.", "shared_terms": "Every method's value includes the same spin–orbit shift, from two-component X2C with Boettger's screening, in a split-valence basis, with 30% exact and 70% non-collinear Slater exchange, whose spin part is scaled where a transition metal's spin would otherwise change. In tests that scaling itself lowered a state by up to 0.14 eV (2% of an ionisation energy), and which states had it isn't recorded. The shift can also miss much of a degenerate level's lowering, which matters most in small radicals of heavy metals. Adiabatic values and thresholds are for 0 K, with the same unscaled zero-point energies. Vertical ones have none. An affinity is positive where the anion lies below the neutral."}, "checks_against_measurements": ["On 24 measured vertical ionisation energies of transition metals' compounds (d⁰ and d¹⁰ halides and oxides, metallocenes and two carbonyls), ωB97M-V is off by a mean of 0.22 eV (2.3%), which passes the limit of 5% that was set beforehand, as do its trends. It had no case like this one, so this counts as unchecked.", "On 23 measured adiabatic ionisation energies of transition metals' compounds (small oxides, carbonyls, Cp compounds and three monofluorides), ωB97M-V is off by a mean of 0.22 eV (2.9%), which passes the limit of 5% that was set beforehand, as do its trends. Its mean signed error is -1.8%, and its largest is 0.68 eV. Its differences between related molecules are 16% off, and 37 of the 38 that are clearly not zero have the right sign. The other methods' mean errors are PBE0-D3(BJ) 2.4% on 23, r²SCAN-D4 2.7% on 23, B2GP-PLYP-D3(BJ) 7.1% on 23, CCSD(T) 1.7% on 14.", "On 36 measured adiabatic electron affinities of transition metals' compounds (mostly oxides and carbonyls, with only two halides), ωB97M-V is off by a mean of 0.20 eV (9.8%), which passes the limit of 12% that was set beforehand, as do its trends. Its mean signed error is -5.6%, and its largest is 0.82 eV. Its differences between related molecules are 32% off, and 71 of the 72 that are clearly not zero have the right sign. The other methods' mean errors are PBE0-D3(BJ) 9.5% on 36, r²SCAN-D4 10.7% on 36, B2GP-PLYP-D3(BJ) 18.5% on 36, CCSD(T) 4.9% on 30.", "On 14 measured vertical detachment energies (two thirds of them of metal halides' closed-shell anions), ωB97M-V is off by a mean of 0.13 eV (2.7%), but that is too few to judge. It gave no value for 1 more. Its mean signed error is -2.0%, and its largest is 0.22 eV. Its differences between related molecules are 17% off, and 5 of the 5 that are clearly not zero have the right sign. The other methods' mean errors are PBE0-D3(BJ) 11.1% on 14, r²SCAN-D4 15.0% on 14, B2GP-PLYP-D3(BJ) 5.4% on 14, CCSD(T) 1.2% on 14.", "On 16 measured thresholds of dissociative ionisation (of halomethanes, three hydrides and three carbonyls), ωB97M-V is off by a mean of 0.25 eV (2.1%), which passes the limit of 3% that was set beforehand, as do its trends. It had no case like this one, so this counts as unchecked.", "Vertical affinities and the other thresholds have no check of their own."], "check_of_the_search": "120 of these molecules, of up to 25 atoms, were drawn at random and calculated again from other starts, with twice the search. Of 63 main-group ones, 59 kept their ionisation energies and adiabatic affinity within 0.05 eV (about 0.5% of an ionisation energy), and in 1 a value changed by over 0.2 eV or only one search found the ion. Of 57 with a transition metal, 54 kept their ionisation energies and adiabatic affinity within 0.05 eV (about 0.5% of an ionisation energy), and in none a value changed by over 0.2 eV or only one search found the ion.", "check_in_a_second_code": "Psi4 1.11 repeated ωB97M-V's single points for 56 small molecules drawn at random, from its own first guess and with no search for the electronic state. Of 99 adiabatic ionisation energies and affinities, 88 agree within 0.02 eV (about 0.2% of an ionisation energy, or 1% of an affinity), and 9 differ by over 0.1 eV. In 8 of those Psi4's total energies are the higher, as they would be if it stopped in a higher state. The median difference is 0.3 meV. ", "doubts": ["Some of these results are doubtful; see the notes after them."], "ionisation": {"vertical_ionisation_energy": {"eV": {"ωB97M-V": 7.84, "PBE0-D3(BJ)": 7.98, "r²SCAN-D4": 7.92, "B2GP-PLYP-D3(BJ)": 7.68, "CCSD(T)": 7.76}, "agreement": "They agree on its sign, and span 0.30 eV (4% of ωB97M-V's).", "of_which_eV": {"spin–orbit": 0.0}}, "adiabatic_ionisation_energy": {"eV": {"ωB97M-V": 7.75, "PBE0-D3(BJ)": 7.89, "r²SCAN-D4": 7.89, "B2GP-PLYP-D3(BJ)": 7.74, "CCSD(T)": 7.79}, "agreement": "They agree on its sign, and span 0.15 eV (2% of ωB97M-V's).", "of_which_eV": {"zero-point": 0.01, "spin–orbit": 0.0}}, "the_ion's_relaxation_from_the_neutral's_structure_in_ωB97M-V_eV": -0.11, "the_orbital_that_is_emptied_in_ωB97M-V": {"percent_on": {"Nb 5s": 46, "Nb 4d": 37, "O 2p": 9, "beyond the free atoms' filled and partly filled shells": 8}, "rms_radius_Å": 1.7, "without_that_electron_it_is_a": "singlet"}}, "attachment": {"vertical_electron_affinity": {"eV": {"ωB97M-V": 1.71, "PBE0-D3(BJ)": 1.62, "r²SCAN-D4": 1.58, "B2GP-PLYP-D3(BJ)": 1.48, "CCSD(T)": 1.77}, "agreement": "They agree on its sign, and span 0.29 eV (17% of ωB97M-V's).", "of_which_eV": {"spin–orbit": 0.01}}, "adiabatic_electron_affinity": {"eV": {"ωB97M-V": 1.76, "PBE0-D3(BJ)": 1.66, "r²SCAN-D4": 1.66, "B2GP-PLYP-D3(BJ)": 1.57, "CCSD(T)": 1.84}, "agreement": "They agree on its sign, and span 0.27 eV (15% of ωB97M-V's).", "of_which_eV": {"zero-point": 0.01, "spin–orbit": 0.01}}, "anion's_vertical_detachment_energy": {"eV": {"ωB97M-V": 1.8, "PBE0-D3(BJ)": 1.71, "r²SCAN-D4": 1.67, "B2GP-PLYP-D3(BJ)": 1.57, "CCSD(T)": 1.83}, "agreement": "They agree on its sign, and span 0.26 eV (14% of ωB97M-V's).", "of_which_eV": {"spin–orbit": 0.01}}, "the_ion's_relaxation_from_the_neutral's_structure_in_ωB97M-V_eV": -0.04, "the_extra_electron's_orbital_in_the_relaxed_anion_in_ωB97M-V": {"percent_on": {"Nb 5s": 56, "Nb 4d": 27, "beyond the free atoms' filled and partly filled shells": 12}, "rms_radius_Å": 1.9, "note": "One of the two states is a broken-symmetry singlet, which can make this orbital too local.", "without_that_electron_it_is_a": "doublet"}}, "breaking": {"a_threshold_is": "The least energy that an electron has to bring, for two parts at rest in their lowest forms. An ion can appear later than that, since no barrier or rate of breaking is calculated, and attachment happens only at the molecule's resonances, which aren't calculated either. A negative threshold means that the step gives out energy. To break a bond into neutrals or an ion pair, an electron usually has to excite the molecule first, which can take several eV more than the energy given. Only the breaks that are listed were calculated, and another, such as one within a ligand or the loss of H2 or HX, may need less.", "breaks": [{"parts": [{"species": "NbO", "name": "niobium monoxide", "spins": {"NbO": "quartet", "NbO⁺": "triplet", "NbO⁻": "triplet"}, "in_ωB97M-V_eV": {"adiabatic ionisation energy": 6.98, "adiabatic electron affinity": 1.16}}, {"species": "O", "name": "oxygen atom", "spins": {"O": "triplet", "O⁺": "quartet", "O⁻": "doublet"}, "in_ωB97M-V_eV": {"adiabatic ionisation energy": 13.79, "adiabatic electron affinity": 1.47}}], "thresholds": [{"bond dissociation energy at 0 K": "NbO2 → NbO + O", "eV": {"ωB97M-V": 6.37, "PBE0-D3(BJ)": 6.27, "r²SCAN-D4": 6.64, "B2GP-PLYP-D3(BJ)": 6.74, "CCSD(T)": 6.65}, "agreement": "They agree on its sign, and span 0.47 eV (7% of ωB97M-V's).", "of_which_eV": {"zero-point": -0.08, "spin–orbit": 0.0}}, {"dissociative ionisation": "e⁻ + NbO2 → NbO⁺ + O + 2 e⁻", "eV": {"ωB97M-V": 13.35, "PBE0-D3(BJ)": 13.53, "r²SCAN-D4": 14.11, "B2GP-PLYP-D3(BJ)": 13.85, "CCSD(T)": 13.83}, "agreement": "They agree on its sign, and span 0.76 eV (6% of ωB97M-V's).", "of_which_eV": {"zero-point": -0.08, "spin–orbit": 0.0}, "dissociation_energy_of_NbO2⁺_into_these_in_ωB97M-V_eV": 5.6}, {"dissociative ionisation": "e⁻ + NbO2 → NbO + O⁺ + 2 e⁻", "eV": {"ωB97M-V": 20.16, "PBE0-D3(BJ)": 20.09, "r²SCAN-D4": 20.32, "B2GP-PLYP-D3(BJ)": 20.39, "CCSD(T)": 20.15}, "agreement": "They agree on its sign, and span 0.30 eV (1% of ωB97M-V's).", "of_which_eV": {"zero-point": -0.08, "spin–orbit": 0.0}, "dissociation_energy_of_NbO2⁺_into_these_in_ωB97M-V_eV": 12.41}, {"dissociative attachment": "e⁻ + NbO2 → NbO⁻ + O", "eV": {"ωB97M-V": 5.21, "PBE0-D3(BJ)": 5.34, "r²SCAN-D4": 5.77, "B2GP-PLYP-D3(BJ)": 5.71, "CCSD(T)": 5.38}, "agreement": "They agree on its sign, and span 0.56 eV (11% of ωB97M-V's).", "of_which_eV": {"zero-point": -0.09, "spin–orbit": 0.0}, "dissociation_energy_of_NbO2⁻_into_these_in_ωB97M-V_eV": 6.98}, {"dissociative attachment": "e⁻ + NbO2 → NbO + O⁻", "eV": {"ωB97M-V": 4.9, "PBE0-D3(BJ)": 4.9, "r²SCAN-D4": 5.15, "B2GP-PLYP-D3(BJ)": 5.36, "CCSD(T)": 5.25}, "agreement": "They agree on its sign, and span 0.46 eV (9% of ωB97M-V's).", "of_which_eV": {"zero-point": -0.08, "spin–orbit": 0.0}, "dissociation_energy_of_NbO2⁻_into_these_in_ωB97M-V_eV": 6.66}, {"ion pair": "e⁻ + NbO2 → NbO⁺ + O⁻ + e⁻", "eV": {"ωB97M-V": 11.88, "PBE0-D3(BJ)": 12.16, "r²SCAN-D4": 12.62, "B2GP-PLYP-D3(BJ)": 12.47, "CCSD(T)": 12.44}, "agreement": "They agree on its sign, and span 0.74 eV (6% of ωB97M-V's).", "of_which_eV": {"zero-point": -0.08, "spin–orbit": 0.0}}]}], "notes": ["In ωB97M-V the lowest dissociative ionisation here is e⁻ + NbO2 → NbO⁺ + O + 2 e⁻, at 13.35 eV. It's the lowest in the other methods too.", "In ωB97M-V the lowest dissociative attachment here is e⁻ + NbO2 → NbO + O⁻, at 4.90 eV. It's the lowest in the other methods too."]}, "structures": [{"species": "NbO2", "spin": "doublet", "⟨S²⟩_in_ωB97M-V": 0.75, "starts_relaxed": {"by the learned potential": 8, "by DFT": 5}, "in_ωB97X-D3(BJ)": {"parts": [{"part": "Nb", "count": 1, "Hirshfeld_charge_e": 0.84, "Hirshfeld_spin": 1.0}, {"part": "O", "count": 2, "distances_Å": {"Nb–O": 1.698}, "Hirshfeld_charge_e": -0.42, "Hirshfeld_spin": 0.0}], "angles_degrees": {"O–Nb–O": [106]}, "zero_point_energy_eV": 0.149, "harmonic_wavenumbers_cm⁻¹": "354 996 1050", "atoms_Å": "Nb 0.000 0.000 0.000; O -0.122 -1.674 0.260; O 1.388 0.496 0.842"}}, {"species": "NbO2⁺", "spin": "singlet", "spins_relaxed": ["singlet", "triplet"], "starts_relaxed": {"by the learned potential": 22, "by DFT": 8}, "in_ωB97X-D3(BJ)": {"parts": [{"part": "Nb", "count": 1, "Hirshfeld_charge_e": 1.53}, {"part": "O", "count": 2, "distances_Å": {"Nb–O": 1.659}, "Hirshfeld_charge_e": -0.26}], "angles_degrees": {"O–Nb–O": [104]}, "zero_point_energy_eV": 0.161, "harmonic_wavenumbers_cm⁻¹": "404 1068 1132", "atoms_Å": "Nb 0.000 0.000 0.000; O -0.222 -1.627 0.235; O 1.389 0.331 0.844"}}, {"species": "NbO2⁻", "spin": "singlet", "⟨S²⟩_in_ωB97M-V": 0.41, "spins_relaxed": ["singlet", "triplet"], "electronic_energies_of_other_low_spins_over_this_one_eV": {"triplet": {"ωB97M-V": 0.23, "PBE0-D3(BJ)": 0.15, "r²SCAN-D4": 0.14, "B2GP-PLYP-D3(BJ)": 0.25}}, "starts_relaxed": {"by the learned potential": 36, "by DFT": 14}, "in_ωB97X-D3(BJ)": {"parts": [{"part": "Nb", "count": 1, "Hirshfeld_charge_e": 0.07, "Hirshfeld_spin": 0.0}, {"part": "O", "count": 2, "distances_Å": {"Nb–O": 1.728}, "Hirshfeld_charge_e": -0.53, "Hirshfeld_spin": 0.0}], "angles_degrees": {"O–Nb–O": [108]}, "zero_point_energy_eV": 0.139, "harmonic_wavenumbers_cm⁻¹": "317 933 987", "atoms_Å": "Nb 0.000 0.000 0.000; O -0.186 -1.701 0.241; O 1.416 0.515 0.847"}}], "notes_on_the_results": {"doubts": ["ωB97M-V is 0.56 eV from CCSD(T) for e⁻ + NbO2 → NbO⁺ + O⁻ + e⁻ (and over 0.35 eV for 2 more thresholds), so the main value is unsure.", "CCSD(T) is unsure, since its triples move it by 0.74 eV for e⁻ + NbO2 → NbO + O⁺ + 2 e⁻ (and over 0.6 eV for 2 more thresholds).", "In ωB97M-V, NbO2⁻ is a mixture of spins (⟨S²⟩ is 0.41, against 0.00 for a pure singlet), and no energy is corrected for that.", "In the reference determinant of B2GP-PLYP-D3(BJ), NbO⁻ is a mixture of spins (⟨S²⟩ is 2.24, against 2.00 for a pure triplet), which makes B2GP-PLYP-D3(BJ) less sure.", "In ωB97M-V, NbO2⁻ at the neutral's structure is a mixture of spins (⟨S²⟩ is 0.31, against 0.00 for a pure singlet), and no energy is corrected for that."]}, "run_times": ["search over shapes, conformers and spins, with the learned potential OrbMol-v2, 2 runs (2 to 3 atoms): 10 to 11 s each on 4 vCPUs (AMD EPYC).", "ωB97X-D3(BJ) relaxations of a neutral species, with its vibrations, and its single points in four functionals and with spin–orbit coupling, and its ions at that structure, its Hartree–Fock orbitals and its dipole in small fields, in PySCF, 3 runs (1 to 3 atoms): 36 to 250 s each on 4 vCPUs (AMD EPYC, Intel Xeon).", "CCSD(T) in a quadruple-zeta basis, in PySCF, 3 runs (3 atoms): 30 to 392 s each on 8 vCPUs (AMD EPYC).", "search over the ions' shapes, conformers and spins, with the learned potential OrbMol-v2 (3 atoms): 14 s on 4 vCPUs (AMD EPYC).", "ωB97X-D3(BJ) relaxations of a cation, with its vibrations, and its single points in four functionals and with spin–orbit coupling, in PySCF, 3 runs (1 to 3 atoms): 7 to 273 s each on 4 vCPUs (AMD EPYC).", "ωB97X-D3(BJ) relaxations of an anion, with its vibrations, and its single points in four functionals and with spin–orbit coupling, in PySCF, 3 runs (1 to 3 atoms): 10 to 350 s each on 4 vCPUs (AMD EPYC).", "CCSD(T) in a quadruple-zeta basis, in PySCF, 6 runs (1 to 2 atoms): 5 to 113 s each on 4 vCPUs (AMD EPYC).", "a repeat of two charges' ωB97M-V single points, for the orbital between them, in PySCF, 2 runs (3 atoms): 56 to 66 s each on 4 vCPUs (Intel Xeon)."]}